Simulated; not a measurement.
{"formula": "Cs3CrH6", "space_group": "Fm-3m", "property": "relaxed structure and formation energy", "method": {"name": "r²SCAN", "program": "dft", "known_error": "On compounds other than oxides and halides in our tests, it missed measured formation enthalpies by 0.06 eV per atom and volumes by 1.6% on average. Its competing phases and elements may have used any of our builds. Put on one zero, their energies agreed within 0.13 meV per atom in nine of ten, but about one magnetic run in fifty ended in another state."}, "notes": ["A learned potential took the relaxation's first steps, and DFT finished it. No distortion of lower symmetry was looked for, except any that an order of spins or orbitals brings, so the crystal may be unstable against one.", "The hull is built from a list of measured and predicted phases of these elements, in the same method. Most of those were relaxed by a learned potential and then loosely by DFT, which in a few left the potential's cell as it was.", "In our tests the cohesive energies of 22 transition metals missed by 0.4 eV per atom on average, and a compound carries its elements' errors in proportion.", "The formation energy leaves out zero-point energy, which matters with so much hydrogen.", "A label such as Cs1 counts that element's sites, in the structure's order.", "The formation energy is relative to bcc Cs, antiferromagnetic bcc Cr and H₂ molecules.", "Our list of phases has no other structure of this formula, so none was compared.", "Its gap is called direct or indirect in the zone of the magnetic cell, which is twice as large as the crystal's primitive cell and folds its bands.", "r²SCAN can choose the wrong magnetic order, or give one to a crystal that really has none."], "caution": "Some of these results are doubtful; see the notes after them.", "values": {"formation_energy_eV_per_atom": -0.284, "energy_above_hull_meV_per_atom": 0, "cohesive_energy_eV_per_atom": 2.24, "band_gap_eV": 2.93, "gap_is_direct": false, "least_direct_gap_eV": 2.95, "density_g_per_cm3": 3.85, "volume_Å3_per_atom": 19.72, "magnetic_order": "antiferromagnetic", "kind_of_order_is_decided_in_this_method": true, "net_moment_μB_per_formula_unit": 0.0, "dimensions_of_bonding": 3, "is_polar": false, "nearest_neighbours_Å": {"Cr–H": 1.75, "Cs–H": 2.87}, "neighbours": {"Cs1": "6 H at 2.87 Å [CsH₆ octahedron]", "Cs2": "12 H at 3.31 Å [distorted CsH₁₂ cuboctahedron]", "Cr": "6 H at 1.75 Å [CrH₆ octahedron]", "H": "1 Cr at 1.75 Å and 5 Cs (1 at 2.87 and 4 at 3.31 Å)"}, "lowest_mixture_of_other_formulas": [{"formula": "CsH", "space_group": "Fm-3m", "share_of_atoms": 0.6, "formation_energy_eV_per_atom": -0.26, "structure_is_from": "the Materials Project"}, {"formula": "CrH2", "space_group": "I4/mmm", "share_of_atoms": 0.3, "formation_energy_eV_per_atom": -0.004, "structure_is_from": "the Materials Project"}, {"formula": "H2", "share_of_atoms": 0.1}], "energy_above_that_mixture_meV_per_atom": -127}, "structure": {"cell": {"a": 9.239}, "sites": [["Cs", "4a", 0, 0, 0], ["Cs", "8c", 0.25, 0.25, 0.25], ["Cr", "4b", 0.5, 0.5, 0.5], ["H", "24e", 0.3105, 0, 0]], "relaxed_in": "r²SCAN", "before_relaxation": {"source": "a calculated one from the Alexandria database", "space_group": "Fm-3m", "cell": {"a": 9.236}, "sites": [["Cs", "4a", 0, 0, 0], ["Cs", "8c", 0.25, 0.25, 0.25], ["Cr", "4b", 0.5, 0.5, 0.5], ["H", "24e", 0.3101, 0, 0]]}}, "notes_on_the_results": {"notes": ["The relaxed crystal is itself among the listed phases, one from Alexandria.", "Without a U, the gap in r²SCAN of a compound with moments on an open d shell can be several times too narrow."]}, "run_times": {"relaxation_and_ground_state": ["The learned potential PET-OMat, first guess at the structure, which DFT may not use (10 atoms): 8 s on 4 vCPUs (Intel Xeon).", "r²SCAN single point, 6 runs: from 8 s (10 atoms, 4×4×4 k-mesh, light settings) to 20 s (20 atoms, 32 k-points, spin-polarised, light settings) on 4 vCPUs (Intel Xeon), summing to 84 s.", "r²SCAN single point (20 atoms, 108 k-points, spin-polarised): 10 s on 16 vCPUs (Intel Xeon).", "r²SCAN relaxation (10 atoms, 4×4×4 k-mesh, spin-polarised, 4 steps): 17 s on 4 vCPUs (Intel Xeon).", "r²SCAN single point with band energies, 3 runs (20 atoms, 108 k-points, spin-polarised): from 15 s (bands at 40 k-points) to 21 s (bands at 22 k-points) on 16 vCPUs (Intel Xeon), summing to 56 s.", "Together these used 25 vCPU-minutes."]}}